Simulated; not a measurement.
{"formula": "Tl2Ba2CaCu2O8", "space_group": "I4/mmm", "property": "relaxed structure and ground state", "method": {"name": "BLYP", "program": "dft", "in_general": "The crystal is relaxed with density functional theory in a plane-wave PAW code, using BLYP, a GGA functional, with spin. DFT starts from a learned potential's guess (PET-MAD or PET-OMat) where that lies near the starting structure, and from the starting structure too where the guess goes far. A few collinear magnetic orders are tried wherever a moment survives, and the relaxation keeps the starting symmetry unless such an order lowers it. All this is at 0 K, for perfectly ordered crystals, without zero-point energy, spin–orbit coupling, a Hubbard U or long-range dispersion forces."}, "values": {"volume_Å3_per_atom": 15.94, "density_g_per_cm3": 6.79, "formation_energy_eV_per_atom": -1.573, "band_gap_eV": 0.0, "magnetic_order": "none"}, "structure": {"cell": {"a": 3.938, "c": 30.839}, "sites": [["Tl", "4e", 0, 0, 0.2878], ["Ba", "4e", 0, 0, 0.1165], ["Ca", "2a", 0, 0, 0], ["Cu", "4e", 0, 0, 0.4498], ["O", "4e", 0, 0, 0.2198], ["O", "4e", 0, 0, 0.3544], ["O", "8g", 0, 0.5, 0.0518]], "relaxed_in": "BLYP", "starting_structure": "a calculated one from the Materials Project", "before_relaxation": {"space_group": "I4/mmm", "cell": {"a": 3.889, "c": 30.404}, "sites": [["Tl", "4e", 0, 0, 0.2877], ["Ba", "4e", 0, 0, 0.1172], ["Ca", "2a", 0, 0, 0], ["Cu", "4e", 0, 0, 0.4494], ["O", "4e", 0, 0, 0.2193], ["O", "4e", 0, 0, 0.3544], ["O", "8g", 0, 0.5, 0.0521]]}}, "notes_on_the_results": {"notes": ["Relaxed Tl₂Ba₂CaCu₂O₈: space group I4/mmm, 15 atoms in the primitive cell, 15.94 Å³ per atom, 6.79 g/cm³", "Neighbours: Tl has 6 O (1 at 2.05, 1 at 2.10 and 4 at 2.79 Å, the nearest two 180° apart). Ba has 9 O (4 at 2.80, 4 at 2.93 and 1 at 3.18 Å). Ca has 8 O at 2.54 Å [CaO₈ cube]. Cu has 4 O at 1.97 Å [CuO₄ square]. O1 has 5 Tl (1 at 2.10 and 4 at 2.79 Å) and 1 Ba at 3.18 Å. O2 has 1 Tl at 2.05 Å and 4 Ba at 2.93 Å. O3 has 2 Cu at 1.97 Å (177° apart), 2 Ca at 2.54 Å and 2 Ba at 2.80 Å. The shortest Cu–Cu distance is 3.10 Å, Ca–Cu 3.19 Å, Ba–Cu 3.45 Å, Ba–Ca 3.59 Å, Tl–Tl 3.63 Å, Ba–Ba 3.94 Å and Ca–Ca 3.94 Å.", "Formation energy: −1.573 eV per atom, from hcp Tl (space group P6_3/mmc), bcc Ba (space group Im-3m), fcc Ca (space group Fm-3m), fcc Cu (space group Fm-3m) and O₂ molecules.", "Magnetism: no moments.", "This is the lowest state found from nine collinear starts. On the structure relaxed from parallel spins, rougher runs with fewer k-points give the states these energies in meV per Cu, by the share of Cu–Cu pairs that are opposed: all at 3.10 Å and all at 3.94 Å (0.2 μB on Cu), −3.3; no moments, 0. With each relaxed and with the full k-points, none of them keeps its moments.", "Band gap (BLYP): none, so it is a metal. The density of states at the Fermi level, averaged over about 0.1 eV, is 0.16 per eV per atom."]}, "run_times": {"this_calculation": ["BLYP single point, 10 runs: from 13 s (15 atoms, 49 k-points, spin-polarised) to 68 s (30 atoms, 64 k-points, spin-polarised, light settings) on 4 vCPUs (Intel Xeon), summing to 5.0 min.", "BLYP single point, 6 runs (30 atoms, spin-polarised): from 8 s (64 k-points, light settings) to 33 s (200 k-points) on 16 vCPUs (AMD EPYC), summing to 1.7 min.", "BLYP relaxation, 2 runs (15 atoms, 200 k-points, spin-polarised, 8 steps): 15 to 62 s each on 16 vCPUs.", "BLYP single point with band energies (15 atoms, 200 k-points, bands at 119 k-points): 11 s on 16 vCPUs (Intel Xeon).", "Together these used 71 vCPU-minutes."]}}